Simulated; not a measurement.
{"material": "amorphous SiO₂/largely crystalline HfO₂ with an oxide layer of 75% P and 25% Y", "family": "dipole layers between amorphous silica and largely crystalline hafnia", "design": {"dopant": "P", "codopant": "Y", "share": 25}, "added_cations_1e14_per_cm2": {"P": 5.44, "Y": 1.81}, "method": "Learned potentials made this structure. NEP89 quenched the two films, and PET-MAD relaxed them, and then, with every mass set to 25 u, melted the middle of the stack at 5000 K, held it at 3200 K for 4.5 ps, cooled it to 1400 K in 9 ps and then to 100 K, and relaxed it. r²SCAN at 500 eV (PAW, Γ point, dipole correction) then relaxed it for up to 12 steps, towards 0.12 eV/Å. Atoms tagged 0 stayed where the potentials put them, and those tagged 2 moved as one body. The undoped stacks' and crystalline oxides' values were calculated beforehand in the DFT code, with the same PAW files. A threshold shift is the vacuum step of a blank, which is the same stack with a layer of HfO₂, less this stack's. Each film's order is measured by the strongest Bragg peak of its outermost 12 cations, which is 1 in a perfect crystal. With only that many atoms, even a glass has a sizeable peak by chance. They are mostly atoms that are held during the melt, so either film can be less ordered nearer the layer. A cell counts only if a chain of bonds to oxygen joins the silica to the hafnia. By our own rule, a bond is within 1.25 times the sum of two covalent radii, or 3.1 Å for Ag, Cd, Hg, Tl, Pb, Bi and Po. This test wasn't applied to the blank's cells, or to those of the check against measurements. In trials with P alone, no chain of bonds joined the silica to the hafnia in 3 of 16 cells. The shift of such a cell is that of two separate faces with the oxide between them, and not of a bonded gate stack.", "check_against_measurements": "This method missed its check: for six elements, differences between mean shifts were 0.32 V off, where 0.25 was allowed and predicting no change gives 0.44. That supports a large change's direction, and not its size. The other quantities are unchecked. No measured shift was compared for P. Measured with Y alone, in other stacks: −0.14 V for 0.1 nm of its oxide, and −0.22 V for 0.7 nm (Zheng et al., IEEE Transactions on Electron Devices, 2022).", "limits": "There is no silicon channel, gate metal or fixed charge, and the layer was put at the interface by hand. The potentials have no explicit long-range electrostatics. PET-MAD's energies favour large dipoles more than r²SCAN's do, so it probably exaggerates differences between layers. The slab's free faces can set its gap. The melt's height is fixed by an assumed volume for each oxide, which the added thickness mostly repeats.", "zero_of_the_shifts": "The blank only adds HfO₂ to HfO₂, which should shift nothing, yet its vacuum step lies 0.26 ± 0.05 V from that of the stack with no layer, for an unknown cause. So the zero of these shifts is unsure by about that much, and those from the blank were mostly more negative than the measured ones.", "threshold_shift_of_all_cells_V": {"mean": -0.42, "standard_error": 0.111, "cells": 114, "mean_from_the_stack_with_no_layer": -0.139}, "r2SCAN": {"vacuum_step_hafnia_less_silica_eV": -0.878, "slab_gap_eV": 4.051, "highest_filled_state_shares": {"O": 0.95, "Si": 0.0, "Hf": 0.05, "P": 0.0, "Y": 0.0}, "lowest_empty_state_shares": {"O": 0.45, "Si": 0.0, "Hf": 0.55, "P": 0.0, "Y": 0.0}, "threshold_shift_V": -0.212, "largest_force_left_eV_per_angstrom": 0.114, "dopants": {"P": {"effective_coordination_number": 3.89, "oxygen_bond_angstrom": 1.536, "share_of_its_oxygens_on_Si": 0.0, "share_of_its_oxygens_on_Hf": 0.48}, "Y": {"effective_coordination_number": 5.53, "oxygen_bond_angstrom": 2.238, "share_of_its_oxygens_on_Si": 0.08, "share_of_its_oxygens_on_Hf": 0.42}}, "strongest_Bragg_peak_of_the_outermost": {"Hf": 0.9, "Si": 0.53}, "fewest_bonds_to_cut_to_part_the_films": 4, "Si_O_Si_bridges": 47, "oxygens_on_one_Si": 2, "O_O_bonds": 0}, "structure_from_the_learned_potentials": {"cell_angstrom": [10.5, 10.5, 30.0], "elements": "O O O Si O O Si Si O O O O O O Si O O Si Si O O O Si O O Si Si Si Si O O O Si Si O O O O O O O O O Si O Si O O O O O O Si Si Si O Si O Si O Si O O Si O Si Si O O O O O O O Hf Hf O O O Hf O O O Hf O Hf Hf O O O O Hf O Hf O O Hf O Hf O Hf O O Hf O Hf O O O O O O Hf O O O O Hf Hf Hf O O O O O Hf O Hf O O O Hf Hf Hf O O Hf O Hf O O O O O O P O O O O O O P O Y O O O O O P P O O P O Y O O P", "tags": "01010100010011000111100111110000001010000111001100110011100000001111001121211112211112222111111121111222212212222111221122211112121121122122112111111111111111111111111111", "positions_angstrom": [[1.491, 1.993, 8.727], [2.102, 4.381, 10.116], [9.067, 2.102, 5.221], [4.773, 9.274, 11.472], [9.126, 8.83, 7.378], [2.559, 6.211, 12.012], [10.117, 4.784, 8.102], [3.852, 3.66, 6.39], [1.049, 8.034, 7.445], [4.952, 8.416, 10.132], [8.272, 7.332, 5.378], [5.706, 0.946, 7.948], [7.418, 2.175, 9.62], [0.32, 10.123, 8.963], [5.2, 6.271, 7.004], [8.322, 10.027, 5.183], [3.523, 3.583, 7.95], [0.713, 0.968, 9.746], [2.006, 4.732, 11.702], [0.419, 4.696, 12.149], [8.772, 8.97, 11.643], [2.605, 4.09, 5.477], [10.39, 8.672, 8.381], [1.686, 0.599, 11.003], [9.063, 6.344, 11.571], [8.442, 2.15, 10.884], [7.545, 9.975, 11.366], [9.572, 4.842, 11.235], [1.323, 4.971, 5.852], [8.034, 4.657, 5.574], [4.728, 7.453, 5.998], [4.507, 6.543, 8.452], [7.152, 0.854, 8.699], [3.943, 8.838, 6.294], [2.49, 7.783, 9.953], [4.949, 4.838, 6.3], [9.976, 4.742, 9.68], [9.481, 3.463, 7.398], [6.614, 1.457, 5.502], [8.233, 0.871, 7.48], [0.058, 4.29, 5.112], [7.281, 10.098, 9.74], [2.929, 1.36, 13.215], [3.854, 7.876, 9.078], [1.112, 4.947, 7.48], [1.286, 8.006, 5.833], [9.915, 1.72, 10.34], [3.464, 2.394, 10.478], [4.82, 10.1, 5.868], [6.773, 6.34, 7.265], [8.556, 3.628, 11.559], [9.982, 7.728, 9.606], [9.26, 3.594, 5.781], [5.319, 1.043, 6.357], [2.659, 3.091, 9.244], [3.442, 8.648, 12.307], [3.086, 1.244, 11.582], [9.29, 6.03, 7.463], [9.034, 8.709, 5.754], [0.013, 8.662, 5.104], [8.076, 6.075, 6.382], [2.578, 8.879, 5.444], [1.52, 6.485, 5.355], [8.101, 0.973, 5.857], [6.246, 9.331, 12.142], [2.261, 7.708, 11.558], [9.74, 7.78, 11.195], [0.708, 8.038, 11.88], [3.565, 8.89, 7.873], [4.25, 2.17, 5.961], [4.345, 0.282, 11.265], [7.936, 0.964, 11.88], [6.942, 5.383, 24.189], [8.981, 0.534, 19.588], [4.23, 5.62, 24.289], [4.865, 9.204, 20.6], [2.054, 0.029, 15.924], [10.1, 0.719, 15.689], [2.709, 4.139, 21.093], [4.347, 1.717, 24.328], [8.254, 0.268, 24.331], [2.452, 1.415, 20.686], [9.298, 3.914, 16.655], [9.439, 6.896, 18.306], [2.317, 5.639, 18.35], [7.012, 7.31, 23.503], [1.448, 3.576, 22.72], [5.309, 7.333, 24.722], [0.028, 3.5, 24.308], [9.364, 8.851, 18.45], [4.704, 4.731, 19.3], [1.025, 4.435, 17.5], [0.263, 6.445, 16.789], [3.597, 2.798, 19.828], [8.212, 1.43, 22.003], [9.919, 7.246, 20.35], [9.605, 9.09, 24.124], [2.136, 7.063, 21.232], [3.192, 5.902, 20.083], [7.79, 6.229, 19.456], [9.484, 9.188, 20.515], [8.071, 8.068, 24.896], [8.357, 6.193, 22.358], [9.22, 5.12, 23.883], [5.737, 1.967, 22.896], [7.505, 1.922, 20.1], [2.761, 2.126, 23.247], [4.94, 5.407, 22.474], [4.252, 6.991, 14.45], [2.376, 5.032, 23.726], [3.025, 0.009, 24.488], [8.529, 9.024, 22.414], [6.432, 3.888, 22.741], [1.561, 7.856, 14.561], [3.51, 9.62, 22.071], [1.792, 2.973, 18.723], [10.304, 6.78, 24.369], [4.22, 8.947, 23.958], [6.002, 6.119, 18.543], [2.709, 2.983, 14.54], [4.678, 3.667, 24.803], [5.538, 0.028, 24.449], [8.065, 3.307, 23.787], [6.514, 10.389, 20.75], [10.239, 5.11, 18.939], [0.477, 1.572, 19.863], [7.356, 3.908, 21.003], [9.432, 1.812, 23.666], [5.467, 2.176, 19.932], [0.252, 0.362, 24.276], [7.081, 3.11, 15.691], [0.558, 6.324, 14.888], [6.874, 0.127, 22.823], [9.09, 5.072, 20.626], [0.609, 10.185, 20.888], [2.923, 7.36, 24.184], [1.734, 0.23, 22.755], [9.077, 6.789, 14.528], [1.34, 6.838, 22.977], [5.845, 8.781, 22.555], [0.38, 1.885, 22.179], [0.054, 5.054, 22.199], [0.882, 8.806, 23.092], [4.784, 7.25, 20.067], [5.912, 5.03, 14.482], [5.407, 6.384, 15.155], [9.554, 3.017, 20.166], [2.749, 3.86, 12.802], [0.583, 0.775, 17.91], [6.444, 0.056, 17.417], [4.514, 3.178, 15.4], [1.44, 2.395, 16.117], [5.408, 9.471, 17.621], [1.68, 4.682, 15.325], [3.211, 9.086, 14.748], [6.06, 2.739, 13.426], [6.128, 8.211, 18.155], [5.205, 6.135, 16.622], [8.002, 6.75, 16.803], [7.945, 2.201, 17.892], [8.089, 7.503, 15.47], [0.923, 0.927, 16.395], [7.009, 4.45, 17.775], [4.402, 9.888, 18.761], [7.903, 3.49, 17.048], [6.643, 7.328, 14.821], [8.651, 0.044, 17.257], [4.633, 9.178, 16.344], [8.354, 8.959, 15.629], [5.89, 3.434, 14.692]]}, "structure_after_r2SCAN": {"cell_angstrom": [10.5, 10.5, 30.0], "elements": "O O O Si O O Si Si O O O O O O Si O O Si Si O O O Si O O Si Si Si Si O O O Si Si O O O O O O O O O Si O Si O O O O O O Si Si Si O Si O Si O Si O O Si O Si Si O O O O O O O Hf Hf O O O Hf O O O Hf O Hf Hf O O O O Hf O Hf O O Hf O Hf O Hf O O Hf O Hf O O O O O O Hf O O O O Hf Hf Hf O O O O O Hf O Hf O O O Hf Hf Hf O O Hf O Hf O O O O O O P O O O O O O P O Y O O O O O P P O O P O Y O O P", "tags": "01010100010011000111100111110000001010000111001100110011100000001111001121211112211112222111111121111222212212222111221122211112121121122122112111111111111111111111111111", "positions_angstrom": [[1.491, 1.993, 8.727], [2.091, 4.28, 10.079], [9.067, 2.102, 5.221], [4.854, 9.164, 11.413], [9.126, 8.83, 7.378], [2.712, 6.121, 11.814], [10.117, 4.784, 8.102], [3.852, 3.66, 6.39], [1.049, 8.034, 7.445], [5.079, 8.23, 10.135], [8.272, 7.332, 5.378], [5.706, 0.946, 7.948], [7.432, 2.164, 9.641], [0.285, 10.135, 8.925], [5.2, 6.271, 7.004], [8.322, 10.027, 5.183], [3.523, 3.583, 7.95], [0.708, 0.961, 9.714], [2.118, 4.642, 11.648], [0.525, 4.713, 12.181], [8.811, 8.928, 11.626], [2.605, 4.09, 5.477], [10.39, 8.672, 8.381], [1.704, 0.564, 10.929], [9.117, 6.316, 11.543], [8.481, 2.137, 10.889], [7.604, 9.957, 11.354], [9.645, 4.82, 11.251], [1.323, 4.971, 5.852], [8.034, 4.657, 5.574], [4.728, 7.453, 5.998], [4.507, 6.543, 8.452], [7.152, 0.854, 8.699], [3.943, 8.838, 6.294], [2.537, 7.887, 9.964], [4.949, 4.838, 6.3], [10.015, 4.717, 9.686], [9.481, 3.463, 7.398], [6.614, 1.457, 5.502], [8.233, 0.871, 7.48], [0.058, 4.29, 5.112], [7.305, 10.092, 9.733], [3.196, 1.163, 12.974], [3.897, 7.883, 9.085], [1.112, 4.947, 7.48], [1.286, 8.006, 5.833], [9.942, 1.742, 10.313], [3.571, 2.302, 10.345], [4.82, 10.1, 5.868], [6.773, 6.34, 7.265], [8.64, 3.6, 11.596], [10.03, 7.72, 9.607], [9.26, 3.594, 5.781], [5.319, 1.043, 6.357], [2.682, 3.034, 9.209], [3.575, 8.517, 12.322], [3.187, 1.093, 11.364], [9.29, 6.03, 7.463], [9.034, 8.709, 5.754], [0.013, 8.662, 5.104], [8.076, 6.075, 6.382], [2.578, 8.879, 5.444], [1.52, 6.485, 5.355], [8.101, 0.973, 5.857], [6.28, 9.367, 12.138], [2.33, 7.644, 11.556], [9.803, 7.75, 11.2], [0.778, 7.968, 11.878], [3.565, 8.89, 7.873], [4.25, 2.17, 5.961], [4.318, 0.051, 10.883], [8.047, 0.921, 11.875], [7.422, 4.649, 23.848], [9.457, -0.098, 19.205], [4.71, 4.886, 23.948], [5.372, 8.462, 20.253], [2.476, -0.675, 15.652], [10.57, 0.127, 15.292], [3.196, 3.388, 20.76], [4.827, 0.984, 23.987], [8.734, -0.465, 23.99], [2.906, 0.695, 20.33], [9.658, 3.324, 16.181], [9.77, 6.265, 17.989], [2.732, 5.046, 18.033], [7.492, 6.577, 23.162], [1.928, 2.842, 22.379], [5.789, 6.599, 24.381], [0.508, 2.767, 23.967], [9.788, 8.222, 18.077], [5.121, 4.009, 18.896], [1.442, 3.847, 17.243], [0.565, 5.847, 16.488], [4.053, 2.051, 19.464], [8.696, 0.698, 21.654], [10.269, 6.594, 19.99], [10.085, 8.357, 23.783], [2.53, 6.318, 20.863], [3.629, 5.156, 19.774], [8.164, 5.471, 19.123], [9.882, 8.547, 20.151], [8.551, 7.335, 24.554], [8.837, 5.46, 22.017], [9.7, 4.386, 23.542], [6.218, 1.233, 22.554], [7.955, 1.219, 19.763], [3.241, 1.393, 22.906], [5.421, 4.674, 22.133], [4.601, 6.237, 14.116], [2.856, 4.299, 23.385], [3.505, -0.724, 24.147], [9.01, 8.29, 22.073], [6.912, 3.155, 22.4], [1.84, 7.153, 14.274], [3.997, 8.887, 21.717], [2.209, 2.324, 18.404], [10.784, 6.046, 24.028], [4.7, 8.213, 23.617], [6.389, 5.448, 18.233], [3.118, 2.637, 14.319], [5.158, 2.934, 24.462], [6.018, -0.706, 24.108], [8.545, 2.574, 23.446], [7.035, 9.659, 20.405], [10.603, 4.455, 18.586], [0.932, 0.896, 19.53], [7.817, 3.177, 20.658], [9.912, 1.078, 23.324], [5.929, 1.474, 19.632], [0.733, -0.371, 23.935], [7.466, 2.352, 15.278], [0.779, 5.655, 14.585], [7.354, -0.606, 22.482], [9.534, 4.37, 20.299], [1.031, 9.476, 20.54], [3.404, 6.627, 23.843], [2.214, -0.503, 22.414], [9.329, 6.215, 14.267], [1.82, 6.104, 22.636], [6.325, 8.048, 22.214], [0.857, 1.158, 21.84], [0.527, 4.325, 21.854], [1.362, 8.073, 22.75], [5.184, 6.491, 19.779], [6.506, 4.49, 14.372], [5.8, 5.813, 14.89], [10.052, 2.346, 19.86], [2.877, 3.721, 12.674], [0.985, 0.162, 17.533], [6.924, -0.534, 17.223], [4.904, 2.799, 15.29], [1.966, 1.732, 15.771], [5.874, 8.899, 17.444], [1.982, 4.124, 15.167], [3.572, 8.238, 14.716], [6.09, 2.328, 13.132], [6.538, 7.666, 18.12], [5.526, 5.688, 16.363], [8.266, 6.287, 16.531], [8.381, 1.646, 17.549], [8.383, 6.998, 15.18], [1.378, 0.3, 16.03], [7.341, 3.868, 17.215], [4.816, 9.358, 18.52], [8.29, 2.872, 16.62], [6.929, 6.863, 14.53], [9.136, -0.535, 16.91], [5.147, 8.537, 16.158], [8.691, 8.45, 15.278], [6.222, 2.907, 14.466]]}, "notes_on_the_results": {"note": "This is one small cell. Its step scatters from cell to cell by 0.6 to 1.2 V, depending on the layer, so only the mean of many is a prediction. A state's shares are as the DFT code divides it among the atoms, and another division would give other shares. In 26 of the 114 cells in the mean, cutting 3 bonds or fewer would part the two films. The other 88 have a mean shift of −0.44 ± 0.13 V."}, "run_times": ["melt and quench of 2 cells with the learned potential PET-MAD, 64 runs (170 atoms): 2,610 to 5,539 s each on 4 vCPUs (AMD EPYC, Intel Xeon).", "r²SCAN relaxation, 128 runs (170 atoms): 126 to 662 s each on 16 vCPUs (AMD EPYC, Intel Xeon).", "HSE06 single point, 3 runs (170 atoms): 481 to 887 s each on 16 vCPUs (AMD EPYC, Intel Xeon)."]}